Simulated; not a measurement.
{"formula": "Hf4Co7Si6", "space_group": "Im-3m", "property": "magnetocrystalline anisotropy and orbital moments", "method": {"name": "r²SCAN with spin–orbit coupling, by second variation with a local stand-in for r²SCAN's exchange–correlation kernel in the spins' response", "program": "dft", "known_error": "We haven't tested its orbital moments against measurements."}, "notes": ["Orbital moments are means over a site's atoms, within atomic spheres, in second variation, and positive where parallel to the atom's spin.", "The finest k-mesh has 216 points, with 128 empty bands and a smearing of 0.1 eV.", "An element's sites are numbered as they come in the structure."], "caution": "The crystal's structure or ground state is in some doubt; see the notes after the results.", "structure": {"cell": {"a": 7.643}, "sites": [["Hf", "8c", 0.25, 0.25, 0.25], ["Co", "2a", 0, 0, 0], ["Co", "12d", 0.25, 0, 0.5], ["Si", "12e", 0.3255, 0, 0]], "relaxed_in": "r²SCAN", "starting_structure": "a calculated one from the Open Quantum Materials Database"}, "values": {"anisotropy_constant_MJ_per_m3": null, "orbital_moments_μB": {"spins along a": {"Co1": 0.019}}}, "ground_state": {"method": "r²SCAN", "program": "dft", "energy_above_hull_meV_per_atom": 0, "magnetic_order": "ferromagnetic"}, "notes_on_the_results": {"notes": ["Spin–orbit coupling is added to the collinear state by second variation. In r²SCAN the spin moments within atomic spheres are Co1 0.29, Co2 0.12 μB.", "The crystal and its order are cubic, so to second order in the coupling no direction is favoured. The fourth-order constant that is left isn't calculated. In a metal it is usually some hundredths of a MJ/m³, but can be much more where an atom has a large orbital moment.", "The remaining notes are on the crystal's structure and ground state.", "DFT often gives a metal weak moments that the real one lacks, so this one's may not be real."]}, "run_times": {"this_property": ["r²SCAN single point with force-theorem magnetic anisotropy (17 atoms, 6×6×6 k-mesh, spin-polarised): 61 s on 16 vCPUs (Intel Xeon)."]}}